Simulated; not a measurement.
{"formula": "Y3Co2Sn4", "space_group": "C2/m", "property": "electric field gradients and quadrupole couplings", "method": {"name": "r²SCAN", "program": "dft", "known_error": "In our tests on 74 crystals, none a known magnet or with a U, 83 quadrupole couplings lay typically 10% from the measured ones, but small ones can be far off, and in four salts with nearly degenerate d orbitals Fe's Mössbauer splittings were mostly 1.6 to 3 times too large."}, "notes": ["The gradients are for atoms at rest. Vzz is the tensor's principal value of largest size. A coupling is the size of eQVzz/h, for the isotope's tabulated quadrupole moment Q (Stone, IAEA, INDC(NDS)-0833, 2021). A site's number counts its element's sites in the structure's order.", "Spin–orbit coupling is left out, which can move the gradients at and beside Sn. In our tests it moved some heavy elements' by next to nothing, and Bi's in Bi₂Se₃ by over half.", "The gradients are those of the magnetic state, whose order, uneven filling of the orbitals or slight distortion can give a site a gradient or an asymmetry that the structure's symmetry forbids. Where it makes a site's atoms differ, the largest is given. An NQR line leaves out the hyperfine field of that order, which would split it.", "The remaining notes are on the crystal's structure and ground state.", "r²SCAN puts the magnetic metals Cr, Fe and Co too low in energy beside many of their compounds, so one that has been made can seem unstable, most of all where that element is among its competing phases.", "r²SCAN can give a metal moments that are too large, or that the real one lacks, and can choose the wrong order."], "caution": "Some of these results are doubtful; see the notes after them.", "values": {"sites": {"Y1": {"Vzz_1e21_V_per_m2": 0.8, "asymmetry": 0.34}, "Y2": {"Vzz_1e21_V_per_m2": -1.37, "asymmetry": 0.41}, "Co": {"Vzz_1e21_V_per_m2": -2.72, "asymmetry": 0.9, "Vzz_axis": "at 79° to its shortest bond (to Sn)", "isotope": "59Co", "quadrupole_coupling_size_MHz": 27.6, "highest_NQR_line_MHz": 5.4}, "Sn1": {"Vzz_1e21_V_per_m2": 14.3, "asymmetry": 0.65}, "Sn2": {"Vzz_1e21_V_per_m2": -17.5, "asymmetry": 0.22}}}, "structure": {"cell": {"a": 11.203, "b": 4.472, "c": 8.591, "beta": 107.37}, "sites": [["Y", "2a", 0, 0, 0], ["Y", "4i", 0.3662, 0, 0.3157], ["Co", "4i", 0.3048, 0, 0.6234], ["Sn", "4i", 0.088, 0, 0.3917], ["Sn", "4i", 0.297, 0, 0.9197]], "relaxed_in": "r²SCAN", "starting_structure": "a calculated one from the Alexandria database"}, "ground_state": {"method": "r²SCAN", "program": "dft", "energy_above_hull_meV_per_atom": 37, "magnetic_order": "antiferromagnetic"}, "notes_on_the_results": {"notes": ["By Löwdin's projections, Co's d orbitals hold 7.85 electrons, and dxy + dx²−y² − (dxz + dyz)/2 − dz² is −0.09, with z along the axis of Vzz. These counts move charge from anions to cations, so they compare only between sites with like neighbours, and to about 0.03 electron. A positive imbalance makes Vzz more positive, but uneven p orbitals, which aren't counted, often outweigh it.", "At Y1, Y2, Sn1 and Sn2, a coarser mesh of k-points may change the gradient by up to a quarter, or by 0.04 × 10²¹ V/m² where it is small.", "Where the asymmetry is near 1, Vzz's sign and axis say little.", "The remaining notes are on the crystal's structure and ground state.", "In its magnetic order, a distortion shifts atoms by up to 0.02 Å, which is averaged out in the structure that is given."]}, "run_times": {"this_property": ["r²SCAN single point with electric field gradients, 2 runs (18 atoms, spin-polarised): 3.4 min (240 k-points) and 9.3 min (486 k-points) on 16 vCPUs (AMD EPYC).", "r²SCAN single point (18 atoms, 240 k-points, spin-polarised): 4.0 min on 16 vCPUs (AMD EPYC).", "Together these used 4.5 vCPU-hours."]}}